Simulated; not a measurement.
{"formula": "MgCo2F6", "space_group": "R3", "property": "orbital make-up of the electronic states", "method": {"name": "r²SCAN+U (U = 2.3 eV on Co), with Löwdin's projections of the states", "program": "our DFT code", "known_error": "In our tests on eleven compounds of Cr to Ni, VASP's U, which acts on other orbitals than our DFT code's, gave the d states 1 to 9 points more of the valence edge, in one made the lowest empty state another band's, and moved the d states' centre up by up to 0.4 eV and the anion's p down by up to 0.6 in the five where those were compared, while another choice of orbitals often changes a share by 10 to 60% of itself."}, "notes": ["Our DFT code projects the states on free atoms' orbitals, made orthogonal by Löwdin's method, and our own script averages over energy, so counts and shares are approximate.", "A shell's centre is the mean energy of the middle 80% of its filled states, over all its element's atoms, and its marks are the means around their 10% and 90% points. Its count includes its share of the bonds, so a formally empty shell has one too.", "What a shell has below the lowest energy that is counted, as in the 2s bands of N, O and F, is left out, so its count can be short.", "Energies are from the valence-band top, and states are counted down to −12 eV. A shell may have gaps between its marks, so its centre is a mean and needn't be a level. Weight in a distant band can pull a mark far out, and the centre too.", "The U lowers the filled states of the shell that it acts on and raises the empty ones, so these figures depend on its size.", "The shares of the highest filled and the lowest empty state are means over any states that are degenerate with them. Those within 0.3 eV can differ, since a flatter band nearby can outweigh that state.", "The rest of the states lies in shells that aren't named, such as most elements' outer s, or in no orbital, as between the atoms. Most metals' empty p shells aren't projected on, so their neighbours' counts and shares take in part of that weight.", "The remaining notes are on the crystal's structure and ground state.", "In our tests on five chlorides and bromides, the gap in r²SCAN with a U was up to 1.5 eV too narrow. We have tested no fluoride, whose gap may be several eV too narrow.", "r²SCAN+U can choose the wrong magnetic order, or give one to a crystal that really has none."], "caution": "The crystal's structure or ground state is in some doubt; see the notes after the results.", "values": {"filled_shells": {"Co 3d": {"electrons_per_atom": 7.1, "centre_eV": -2.24, "lower_mark_eV": -5.5, "upper_mark_eV": -0.2}, "F 2p": {"electrons_per_atom": 5.8, "centre_eV": -3.95, "lower_mark_eV": -5.7, "upper_mark_eV": -2.1}}, "shares_within_0.3_eV_of_the_valence_band_top_percent": {"Co 3d": 84, "F 2p": 16, "the rest": 1}, "shares_within_0.3_eV_of_the_conduction_band_bottom_percent": {"Co 3d": 94, "F 2p": 5, "the rest": 1}, "shares_of_the_highest_filled_state_percent": {"Co 3d": 81, "F 2p": 19}, "shares_of_the_lowest_empty_state_percent": {"Co 3d": 94, "F 2p": 4, "the rest": 2}}, "structure": {"cell": {"a": 5.224, "c": 13.947}, "sites": [["Mg", "3a", 0, 0, 0], ["Co", "3a", 0, 0, 0.3029], ["Co", "3a", 0, 0, 0.5052], ["F", "9b", 0.0275, 0.3444, 0.5808], ["F", "9b", 0.0648, 0.7131, 0.0706]], "relaxed_in": "r²SCAN+U (U = 2.3 eV on Co)", "starting_structure": "a calculated one from the Alexandria database"}, "ground_state": {"method": "r²SCAN+U", "program": "our DFT code", "energy_above_hull_meV_per_atom": 90, "magnetic_order": "antiferromagnetic"}, "notes_on_the_results": {"notes": ["The remaining notes are on the crystal's structure and ground state.", "The electrons with a U may settle in several states, and this is the lowest that a search found in this cell."]}, "run_times": {"this_property": ["Our DFT code, r²SCAN+U single point with density of states (18 atoms, 6×6×6 k-mesh, 13×13×13 k-mesh for the density of states, spin-polarised): 88 s on 16 vCPUs (AMD EPYC)."]}}